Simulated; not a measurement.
{"subject": "Diffusion of one Al adatom at a B step (with a triangular microfacet), with Ta in every second site of its edge, of Al(111)", "series": ["Al adatoms at a B step (with a triangular microfacet) of Al(111), with a solute in its edge, in which the solute changes"], "substrate": "The cell has Al₉₄Ta₂ and one adatom, in 11.28 × 13.23 Å at 90°, and is 25.3 Å high. It was cut from the fcc crystal (a = 3.990 Å in r²SCAN+rVV10), with close-packed rows along x, and its lowest 48 atoms are held. The slab is the vicinal (3 3 2) face, whose straight steps have no kinks and lie only five or six rows apart. The added element's arrangement is a chosen model, and wasn't compared with others, such as mixed, clustered or misfitted ones. The clean slab was relaxed in each semilocal method, also from one random shake, which found nothing lower by over 0.02 eV. No other reconstruction was tried, whatever the real face does.", "method": {"r²SCAN+rVV10": "Plane-wave PAW in the DFT code, with a cutoff of 450 eV (the middle of a smooth one), 3 × 3 k-points centred on Γ, Gaussian smearing of 0.15 eV extrapolated to zero, and a dipole correction. Spin is collinear, with a free moment. Each site and saddle is converged to 0.03 eV/Å on DFT's own forces, and each saddle's DFT curvature along its path is negative or nearly zero, unless a doubt says otherwise. Forces had an SCF tolerance of 1e-6 eV an atom, which is looser than the default. Each energy had the default, and the program's search for lower electronic states.", "PBEsol": "Converged in the same way at its own lattice constant (+0.6%), with a cutoff of 420 eV. Its points began at r²SCAN+rVV10's, and it had no search of its own for other sites or paths.", "RPBE": "Converged in the same way at its own lattice constant (+1.9%), with a cutoff of 420 eV. Its points began at r²SCAN+rVV10's, and it had no search of its own for other sites or paths.", "search": "The learned potential PET-MAD-S v1.6.0 and then PET-OMAD-S v1.0.0, corrected to this case's 60 r²SCAN+rVV10 points, proposed the structures. From 23 unlike places it found 9 sites and traced 9 paths between sites, and 6 exchanges with one surface atom, of which DFT followed the lowest if it came within about 0.6 eV of the hops. Every energy here is DFT's, but which sites a saddle joins, and the stability of each point in other directions, rest on that corrected potential.", "left_out": "The energies have no zero-point or thermal part, and no spin–orbit coupling. The cell is neutral, and the surface has no defects but those named."}, "known_errors": ["Against 5 measured barriers along steps, r²SCAN+rVV10's median error is 35% (0.27 eV), and against 10 measured Ehrlich–Schwoebel barriers it is 0.15 eV (120% of their mean size), with 0.68 eV the worst. PBEsol's are 39% and 136%, and RPBE's 30% and 98%. Always guessing the median measured value would err by 18% and 0.05 eV (44%), so both miss our marks. It was noticed afterwards that one measured descent probably counts from a trap at the step's brink. Counted so, r²SCAN+rVV10's median error falls to 0.10 eV (85%), which still misses. Real steps have kinks, at which descent can be easier. On flat faces, mostly of metals, r²SCAN+rVV10's barriers have a median error of 26% against 87 measurements, which misses our mark of 20%.", "Against 26 measured adsorption energies of metal atoms, nearly all on metals, r²SCAN+rVV10's median error is 26% (0.53 eV; always guessing the measured median gives 15%), and it binds too strongly in 21. That misses our mark of 10%.", "A harder search from other starts, begun on another potential, was made for 7 random cases of this sort (1 slower one had not ended, and may do worse). It changed none of 27 barriers by over 0.03 eV, and 1 more had a value in only one of the searches. Rearranged structures are only met by chance, and it met one over 0.1 eV below the usual search's lowest in none of those cases.", "In 4 random cases at steps, one more layer with a finer k-mesh and more vacuum changed barriers by a mean of 0.02 eV (4% of their mean size) and at most 0.05 eV, and adsorption energies by a mean of 0.01 eV (1% or less of their mean size) and at most 0.01 eV. It changed one case's Ehrlich–Schwoebel barriers by more, from +0.09 to -0.06 eV by a hop, and from -0.07 to -0.16 by exchange. Wider terraces weren't tried. "], "meanings": "An adsorption energy is from the clean slab and the free atom, and is negative where the atom binds. The terrace's hop runs along the step, between the first and second rows behind the edge's own, though here its highest saddle lies between the second and the third in r²SCAN+rVV10, PBEsol and RPBE. A barrier for descending counts from the lowest site at the brink, or from the terrace's if the brink has none. An Ehrlich–Schwoebel barrier is the descent's saddle less that of the terrace's hop. In an exchange the adatom takes the place of an atom of the edge, and pushes it out to the step's foot. Exchange on the terrace and along the foot isn't covered, though on some (100) faces it is the terrace's easier move.", "energies_eV": {"barrier for hopping on the terrace": {"r²SCAN+rVV10": 0.003, "PBEsol": 0.005, "RPBE": 0.009}, "barrier for hopping along the step's foot": {"r²SCAN+rVV10": 0.46, "PBEsol": 0.489, "RPBE": 0.469}, "barrier for descending by a hop": {"r²SCAN+rVV10": 0.234, "PBEsol": 0.214, "RPBE": 0.185}, "Ehrlich–Schwoebel barrier, by a hop": {"r²SCAN+rVV10": -0.121, "RPBE": -0.094}, "barrier for descending by exchange": {"r²SCAN+rVV10": 0.12, "PBEsol": 0.112, "RPBE": 0.124}, "Ehrlich–Schwoebel barrier, by exchange": {"r²SCAN+rVV10": -0.235, "RPBE": -0.155}, "adsorption energy at the step's foot": {"r²SCAN+rVV10": -3.947, "PBEsol": -4.033, "RPBE": -3.361}, "adsorption energy in the rearranged structure": {"r²SCAN+rVV10": -3.957}}, "agreement_between_methods": ["The barrier for hopping along the step's foot spans 0.029 eV among these 3 methods, or 6% of their mean size.", "The adsorption energy at the step's foot spans 0.672 eV among these 3 methods, or 18% of their mean size.", "Of descent by a hop and descent by exchange, descent by exchange is lower in r²SCAN+rVV10, PBEsol and RPBE.", "They agree on the sign of each energy that more than one of them gives."], "rates_per_second": {"about": "At 25, 100, 250 and 400 °C, for crossing one copy of that saddle from the site that its barrier counts from, by transition-state theory with no tunnelling or recrossing. Every method takes r²SCAN+rVV10's prefactors, which treat the adatom alone, on a held slab, as a quantum harmonic oscillator. The prefactors haven't been checked against measurements, and an error of 0.1 eV in a barrier changes a rate 49-fold at 25 °C and 5.6-fold at 400 °C.", "hopping on the terrace": {"prefactor": "2.8e12, 2.7e12, 2.7e12, 2.7e12 (from vibrations of 2.2, 5.3 and 6.6 THz at the site, and 4.3 and 6.5 THz across the saddle)", "note": "The barrier is under 3 kT from 25 °C in r²SCAN+rVV10, PBEsol and RPBE. The motion is then no longer by separate hops, and the rate is only a scale.", "r²SCAN+rVV10": "2.5e12, 2.5e12, 2.6e12, 2.6e12", "PBEsol": "2.3e12, 2.3e12, 2.4e12, 2.5e12", "RPBE": "1.9e12, 2.1e12, 2.2e12, 2.3e12", "fastest_over_slowest": "1.3, 1.2, 1.1, 1.1"}, "hopping along the step's foot": {"prefactor": "2.8e12, 2.7e12, 2.7e12, 2.7e12 (assumed to be that for hopping on the terrace, so these rates may be tenfold off or more)", "r²SCAN+rVV10": "4.6e4, 1.7e6, 1.0e8, 9.8e8", "PBEsol": "1.5e4, 6.8e5, 5.3e7, 5.9e8", "RPBE": "3.3e4, 1.3e6, 8.3e7, 8.4e8", "fastest_over_slowest": "3.1, 2.5, 1.9, 1.6"}, "descending by a hop": {"prefactor": "2.7e12, 2.7e12, 2.6e12, 2.6e12 (from vibrations of 2.2, 3.2 and 7.8 THz at the site, and 2.9 and 7.5 THz across the saddle)", "r²SCAN+rVV10": "3.0e8, 1.8e9, 1.5e10, 4.7e10", "PBEsol": "6.4e8, 3.4e9, 2.3e10, 6.6e10", "RPBE": "2.0e9, 8.4e9, 4.4e10, 1.1e11", "fastest_over_slowest": "6.7, 4.6, 3, 2.3"}, "descending by exchange": {"prefactor": "2.8e12, 2.7e12, 2.7e12, 2.7e12 (assumed to be that for hopping on the terrace, so these rates may be tenfold off or more)", "note": "The barrier is under 3 kT from 250 °C in r²SCAN+rVV10, PBEsol and RPBE. The motion is then no longer by separate hops, and the rate is only a scale.", "r²SCAN+rVV10": "2.6e10, 6.6e10, 1.9e11, 3.4e11", "PBEsol": "3.5e10, 8.4e10, 2.3e11, 4.0e11", "RPBE": "2.2e10, 5.8e10, 1.7e11, 3.2e11", "fastest_over_slowest": "1.6, 1.5, 1.3, 1.2"}}, "sites_and_saddles_in_r²SCAN+rVV10": {"terrace site": {"nearest_neighbours_A": "2 Al at 2.61, 1 Al at 2.91, 1 Al at 3.03", "distance_beyond_the_edge's_row_A": -4.97, "height_over_the_edge's_row_A": 1.88, "most_displaced_atom_of_the_slab": "Al, by 0.19 Å", "adatom's_Hirshfeld_moment_muB": 0.0, "change_in_the_work_function_eV": 0.08, "atoms_around_the_adatom_A": "Al 0.00 0.00 0.00; Al -1.54 0.43 -2.06; Al 1.61 0.51 -1.98; Al 0.06 -1.86 -2.23; Al 0.02 2.70 -1.38; Al -2.84 -1.95 -2.40; Al 2.88 -1.95 -2.40"}, "saddle on the terrace": {"energy_over_the_terrace_site_eV": 0.003, "nearest_neighbours_A": "1 Al at 2.64, 1 Al at 2.65, 1 Al at 2.77", "distance_beyond_the_edge's_row_A": -5.84, "height_over_the_edge's_row_A": 1.94, "most_displaced_atom_of_the_slab": "Al, by 0.11 Å", "adatom's_Hirshfeld_moment_muB": 0.0, "change_in_the_work_function_eV": 0.07, "adatom's_rough_share_of_the_motion_along_the_path": 0.76, "atoms_around_the_adatom_A": "Al 0.00 0.00 0.00; Al 0.33 -1.14 -2.36; Al -1.20 1.36 -1.94; Al 1.69 1.34 -1.74; Al -2.52 -1.05 -2.21; Al 0.27 3.72 -1.42; Al 3.11 -1.07 -2.29"}, "site at the brink": {"energy_over_the_terrace_site_eV": -0.351, "nearest_neighbours_A": "1 Ta at 2.58", "distance_beyond_the_edge's_row_A": -0.77, "height_over_the_edge's_row_A": 2.04, "most_displaced_atom_of_the_slab": "Ta, by 0.05 Å", "adatom's_Hirshfeld_moment_muB": 0.35, "cell's_moment_muB": 0.66, "change_in_the_work_function_eV": 0.07, "atoms_around_the_adatom_A": "Al 0.00 0.00 0.00; Ta 1.05 0.98 -2.15; Al -0.37 -1.31 -2.45; Al -1.80 1.16 -1.88; Al 2.45 -1.30 -2.38; Al -3.19 -1.29 -2.38"}, "saddle of the descent by a hop": {"energy_over_the_terrace_site_eV": -0.118, "nearest_neighbours_A": "1 Ta at 2.58", "distance_beyond_the_edge's_row_A": 1.06, "height_over_the_edge's_row_A": 1.72, "most_displaced_atom_of_the_slab": "Ta, by 0.09 Å", "adatom's_Hirshfeld_moment_muB": 0.39, "cell's_moment_muB": 0.6, "change_in_the_work_function_eV": 0.04, "adatom's_rough_share_of_the_motion_along_the_path": 0.98, "atoms_around_the_adatom_A": "Al 0.00 0.00 0.00; Ta -0.86 -0.90 -2.27; Al 1.96 -0.73 -1.87; Al 0.52 -3.19 -2.37; Al 0.53 0.60 -4.02; Al -3.68 -0.74 -1.87"}, "saddle of the descent by exchange": {"energy_over_the_terrace_site_eV": -0.231, "nearest_neighbours_A": "1 Al at 2.59, 1 Al at 2.62, 1 Ta at 2.78", "distance_beyond_the_edge's_row_A": -0.99, "height_over_the_edge's_row_A": 1.75, "most_displaced_atom_of_the_slab": "Al, by 0.48 Å", "adatom's_Hirshfeld_moment_muB": 0.0, "change_in_the_work_function_eV": 0.11, "adatom's_rough_share_of_the_motion_along_the_path": 0.67, "atoms_around_the_adatom_A": "Al 0.00 0.00 0.00; Al 0.95 1.73 -1.68; Al -0.63 -1.27 -2.21; Ta -1.84 1.08 -1.78; Al 2.16 -1.08 -1.87; Al -3.40 -1.14 -2.07"}, "site at the step's foot": {"nearest_neighbours_A": "1 Al at 2.68, 1 Ta at 2.68", "distance_beyond_the_edge's_row_A": 2.27, "height_over_the_edge's_row_A": -0.25, "most_displaced_atom_of_the_slab": "Al, by 0.22 Å", "adatom's_Hirshfeld_moment_muB": 0.0, "change_in_the_work_function_eV": 0.05, "atoms_around_the_adatom_A": "Al 0.00 0.00 0.00; Al 0.18 -1.09 -2.44; Ta -1.22 -2.35 -0.44; Al 1.56 1.38 -1.76; Al -1.27 1.47 -1.92; Al 1.64 -2.29 -0.16; Al -2.65 -0.95 -2.26; Al 3.00 -0.98 -2.27; Al 0.18 3.83 -1.55"}, "saddle along the step's foot": {"energy_over_the_terrace_site_eV": -0.805, "nearest_neighbours_A": "1 Al at 2.54, 1 Al at 2.62, 1 Al at 2.63, 1 Ta at 2.85", "distance_beyond_the_edge's_row_A": 1.75, "height_over_the_edge's_row_A": -0.35, "most_displaced_atom_of_the_slab": "Al, by 0.83 Å", "adatom's_Hirshfeld_moment_muB": 0.0, "change_in_the_work_function_eV": 0.0, "adatom's_rough_share_of_the_motion_along_the_path": 0.49, "atoms_around_the_adatom_A": "Al 0.00 0.00 0.00; Al 0.56 -2.41 0.60; Al 0.50 1.93 -1.70; Al -1.01 -0.52 -2.37; Ta -2.11 -1.89 -0.31; Al 1.90 -0.45 -2.09; Al -2.35 1.87 -1.71; Al 0.48 -2.86 -2.26; Ta 3.17 -1.96 -0.24"}, "rearranged structure": {"energy_over_the_terrace_site_eV": -1.276, "nearest_neighbours_A": "1 Al at 2.73, 1 Ta at 2.74", "distance_beyond_the_edge's_row_A": 2.23, "height_over_the_edge's_row_A": -0.18, "most_displaced_atom_of_the_slab": "Al, by 2.68 Å, with its neighbours 2 Al at 2.73, 2 Al at 2.74, 2 Ta at 2.81 Å", "adatom's_Hirshfeld_moment_muB": 0.0, "change_in_the_work_function_eV": 0.09, "atoms_around_the_adatom_A": "Al 0.00 0.00 0.00; Al -1.38 -2.33 -0.37; Ta 1.42 -2.27 -0.60; Al 0.02 -1.04 -2.55; Al 1.44 1.42 -1.88; Al -2.76 0.00 0.00; Al -1.38 1.43 -1.92; Al 2.87 -0.94 -2.43; Al -2.78 -1.04 -2.56; Al 0.01 3.86 -1.59"}}, "clean_surface": {"work_function_eV": {"r²SCAN+rVV10": 4.14, "PBEsol": 4.12, "RPBE": 3.97}}, "free_atom": {"moment_muB": {"r²SCAN+rVV10": 1.0, "PBEsol": 1.0, "RPBE": 1.0}}, "run_times": ["r²SCAN+rVV10 relaxation of a bulk metal in the DFT code (1 atoms): 7 s on 8 vCPUs (AMD EPYC).", "r²SCAN+rVV10 relaxation of a clean slab (96 atoms): 307 s on 16 vCPUs (AMD EPYC).", "search for sites and paths on the learned potential PET-MAD-S v1.6.0 (97 atoms): 1,195 s on 8 vCPUs (Intel Xeon).", "r²SCAN+rVV10 single points that steer the search in the DFT code, 10 runs (97 atoms): 11 to 30 s each on one H100.", "search for sites and paths on the learned potential PET-OMAD-S v1.0.0, corrected to the DFT points so far, 5 runs (97 atoms): 363 to 1,001 s each on 8 vCPUs (AMD EPYC, Intel Xeon).", "r²SCAN+rVV10 points that settle a minimum, and its search for lower states, in the DFT code, 4 runs (97 atoms): 28 to 69 s each on one H100.", "r²SCAN+rVV10 points that settle a saddle, and its search for lower states, in the DFT code, 6 runs (97 atoms): 32 to 74 s each on one H100.", "r²SCAN+rVV10 single point of a clean slab, with the search for lower states, in the DFT code (96 atoms): 27 s on one H100.", "r²SCAN+rVV10 states of a free atom in the DFT code (1 atoms): 222 s on 8 vCPUs (AMD EPYC).", "r²SCAN+rVV10 single points for the adatom's vibrations in the DFT code, 4 runs (97 atoms): 19 to 33 s each on one H100.", "PBEsol relaxation of a bulk metal in the DFT code (1 atoms): 5 s on 8 vCPUs (AMD EPYC).", "PBEsol relaxation of a clean slab, 2 runs (96 atoms): 10 to 17 s each on one H100.", "PBEsol single point of a clean slab, with the search for lower states, in the DFT code (96 atoms): 17 s on one H100.", "PBEsol states of a free atom in the DFT code (1 atoms): 65 s on 8 vCPUs (AMD EPYC).", "PBEsol points that settle a minimum, and its search for lower states, in the DFT code, 3 runs (97 atoms): 26 to 29 s each on one H100.", "PBEsol points that settle a saddle, and its search for lower states, in the DFT code, 5 runs (97 atoms): 26 to 33 s each on one H100.", "RPBE relaxation of a bulk metal in the DFT code (1 atoms): 6 s on 8 vCPUs (AMD EPYC).", "RPBE relaxation of a clean slab, 2 runs (96 atoms): 10 to 17 s each on one H100.", "RPBE single point of a clean slab, with the search for lower states, in the DFT code (96 atoms): 17 s on one H100.", "RPBE states of a free atom in the DFT code (1 atoms): 41 s on 8 vCPUs (AMD EPYC).", "RPBE points that settle a minimum, and its search for lower states, in the DFT code, 3 runs (97 atoms): 23 to 31 s each on one H100.", "RPBE points that settle a saddle, and its search for lower states, in the DFT code, 5 runs (97 atoms): 27 to 47 s each on one H100."]}